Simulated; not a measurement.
{"formula": "Cr2P3", "space_group": "C2/m", "property": "altermagnetism and spin splitting", "method": {"name": "r²SCAN", "program": "dft", "known_error": "Its classing of a given order agreed with a second analysis for all 137 antiferromagnets in our tests, so it is as sure as the calculated order and structure."}, "notes": ["These values belong to the calculated collinear order, which may well not be the real one, and another order would have others.", "The remaining notes are on the crystal's structure and ground state.", "r²SCAN puts the magnetic metals Cr, Fe and Co too low in energy beside many of their compounds, so one that has been made can seem unstable, most of all where that element is among its competing phases.", "r²SCAN can give a metal moments that are too large, or that the real one lacks, and can choose the wrong order."], "caution": "The crystal's structure or ground state is in some doubt; see the notes after the results.", "structure": {"cell": {"a": 11.786, "b": 3.417, "c": 8.638, "beta": 123.06}, "sites": [["Cr", "4i", 0.1353, 0, 0.3539], ["Cr", "4i", 0.2441, 0, 0.1367], ["P", "4i", 0.1024, 0, 0.8178], ["P", "4i", 0.3799, 0, 0.4652], ["P", "4i", 0.4, 0, 0.8695]], "relaxed_in": "r²SCAN", "starting_structure": "a guess, made by putting other elements into a known structure and scaling its cell"}, "values": {"is_altermagnet": false, "largest_spin_moment_within_a_sphere_μB": 2.25}, "ground_state": {"method": "r²SCAN", "program": "dft", "energy_above_hull_meV_per_atom": 115, "magnetic_order": "antiferromagnetic"}, "notes_on_the_results": {"notes": ["In the calculated order, spins are opposed in all of the Cr1–Cr2 pairs at 2.79 Å and in none of the Cr2–Cr2 pairs at 2.98 Å. An element's sites are numbered as they come in the structure. The real crystal's pattern can be another.", "It isn't an altermagnet, since a translation takes one spin's atoms to the other's, which makes the two spins' bands the same at every k-point. None of the orders that were searched is one.", "The remaining notes are on the crystal's structure and ground state.", "Started from a learned potential's guess instead, DFT relaxes the crystal into another form, with space group C2/m and 13.35 Å³ per atom, which is 16 meV per atom lower, and which the energy above the hull doesn't count."]}}